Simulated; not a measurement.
{"formula": "CuInSiSe4", "space_group": "I-4", "property": "Raman spectrum", "method": {"name": "harmonic modes at Γ, from force constants by displacements in r²SCAN+rVV10, and Born charges and Raman tensors by perturbation theory in r²SCAN, with Placzek's formula for a powder's areas at 532 nm and 300 K, off resonance", "program": "The DFT code, with our own scripts for the modes, their symmetries and their areas", "known_error": "In our tests on 40 insulators, half of 110 measured Raman lines were met within 1.4%, and nine in ten within 7%; the line of largest area was the one that is measured strongest in 8 of 10 crystals (whose spectra we took from memory), and no efficiency was set against a measured one."}, "notes": ["Strongest means of largest area. Widths aren't calculated, and a narrow line may stand taller.", "Only a few kinds of bond are examined in naming a mode's motion, so it may also stretch others.", "Copper's filled 3d levels lie too high in r²SCAN, which often makes the gap far too narrow, so the electrons' response may be several times too large.", "Stability away from Γ wasn't calculated.", "The remaining notes are on the crystal's structure and ground state.", "r²SCAN+rVV10 puts Cu's and Ag's filled d levels too high, so such a compound's gap is typically 0.6 to 1.1 eV too narrow, and can close."], "caution": "Some of these results are doubtful; see the notes after them.", "structure": {"cell": {"a": 5.78, "c": 10.32}, "sites": [["Cu", "2a", 0, 0, 0], ["In", "2b", 0, 0, 0.5], ["Si", "2c", 0, 0.5, 0.25], ["Se", "8g", 0.2279, 0.2422, 0.1402]], "relaxed_in": "r²SCAN+rVV10", "starting_structure": "a calculated one, made by putting other elements into a structure from the Materials Project or the Crystallography Open Database and relaxing it with the learned potential PET-OMat"}, "values": {"lines_allowed_by_symmetry": 13, "strongest_line_cm-1": 179, "strongest_line_percent_of_area": 52, "strongest_line_efficiency_1e-9_per_cm_per_sr": 7300, "total_efficiency_1e-9_per_cm_per_sr": 14000, "lines": [{"frequency_cm-1": 64, "symmetry": "E", "area_percent_of_strongest": 31, "kinetic_energy_and_motion": "Se 62%, Cu 23%"}, {"frequency_cm-1": 78, "symmetry": "B", "area_percent_of_strongest": 2, "kinetic_energy_and_motion": "In 40%, Cu 32%, Se 28%"}, {"frequency_cm-1": 100, "symmetry": "E", "area_percent_of_strongest": 4, "kinetic_energy_and_motion": "Se 41%, In 26%, Cu 24%"}, {"frequency_cm-1": 137, "symmetry": "A", "area_percent_of_strongest": 13, "kinetic_energy_and_motion": "Se 100%"}, {"frequency_cm-1": 148, "symmetry": "B", "area_percent_of_strongest": 2, "kinetic_energy_and_motion": "Se 87%"}, {"frequency_cm-1": 173, "symmetry": "B", "area_percent_of_strongest": 12, "kinetic_energy_and_motion": "Cu 47%, Se 32%, In 18%; stretches Cu–Se"}, {"frequency_cm-1": 174, "symmetry": "E", "area_percent_of_strongest": 11, "kinetic_energy_and_motion": "Se 52%, Cu 38%; stretches Cu–Se"}, {"frequency_cm-1": 179, "symmetry": "A", "area_percent_of_strongest": 100, "kinetic_energy_and_motion": "Se 100%"}, {"frequency_cm-1": 215, "symmetry": "E", "area_percent_of_strongest": 4, "kinetic_energy_and_motion": "Se 68%, In 30%"}, {"frequency_cm-1": 219, "symmetry": "A", "area_percent_of_strongest": 2, "kinetic_energy_and_motion": "Se 100%"}, {"frequency_cm-1": 227, "symmetry": "B", "area_percent_of_strongest": 9, "kinetic_energy_and_motion": "Se 76%, In 19%"}, {"frequency_cm-1": 364, "symmetry": "B", "area_percent_of_strongest": "<1", "kinetic_energy_and_motion": "Si 83%, Se 16%; stretches Si–Se"}, {"frequency_cm-1": 418, "symmetry": "E", "area_percent_of_strongest": 1, "kinetic_energy_and_motion": "Si 84%, Se 16%; stretches Si–Se"}], "optical_modes_by_where_symmetry_allows_them": {"Raman": "3A", "Raman and infrared": "5B + 5E"}, "mean_electronic_permittivity": 7.55}, "ground_state": {"method": "r²SCAN+rVV10", "program": "dft", "energy_above_hull_meV_per_atom": 0, "magnetic_order": "none"}, "notes_on_the_results": {"notes": ["In the vibration at 179 cm⁻¹, with the largest move of an atom taken as 0.1 Å, the first-order changes of length include +0.07 Å for Cu–Se (2.41 Å long) and −0.09 Å for In–Se (2.60 Å long).", "With a least direct gap of only 1.45 eV in r²SCAN+rVV10, the Raman strengths are rough, and in our test a gap of 1.2 eV gave ZnO the wrong strongest line. They grow fast as a gap narrows, so any error in the gap shows in them, and a laser of 2.33 eV that is near the real gap, or above it, gives other strengths, by resonance.", "Polar modes are given at their transverse frequencies, with only the Raman area that is scattered within about 15 cm⁻¹ of those. Their longitudinal and oblique waves scatter at other frequencies, up to 432 cm⁻¹, and are left out of the lines, the total and the shares."]}, "run_times": {"this_property": ["r²SCAN+rVV10 finite-difference Γ-point phonons with their ground state (7 atoms, 128 k-points): 49 s on 16 vCPUs (AMD EPYC).", "r²SCAN DFPT permittivity and Born charges with their ground state (7 atoms, 128 k-points, further k-points of its own for the field's response): 33 s on 16 vCPUs (AMD EPYC).", "r²SCAN DFPT Raman tensors and χ⁽²⁾ with their ground state (7 atoms, 4×4×4 k-mesh, 7×7×7 k-mesh for the density and further k-points of its own for the field's response): 3.2 min on 16 vCPUs (AMD EPYC).", "Together these used 73 vCPU-minutes."]}}